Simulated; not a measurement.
{"formula": "EuSnF7", "space_group": "P2_1", "property": "piezoelectric response", "method": {"name": "r²SCAN, from the Berry phases and stresses of strained cells, the Born charges and the vibrations at Γ, at 0 K, with those charges from Berry phases, and with the electronic permittivity in HSE06, in its magnetic order", "program": "dft", "known_error": "In our tests of r²SCAN on three crystals like wurtzite, d₃₃ was 2 to 20% from the measured one, and a soft crystal's coefficients, or those whose electrons' and atoms' parts largely cancel, can be much further off; none of those tests was on a magnet."}, "notes": ["The coefficients are the independent ones of one domain, in Voigt's notation, with x along a and y in the plane of a and b. e is for a held strain, and d for a free crystal. Both change sign in the inverted crystal.", "The values leave out spin–orbit coupling.", "The remaining notes are on the crystal's structure and ground state.", "A real form can lie above another if it is made at high pressure or temperature. DFT can also misrank two forms, as r²SCAN puts rutile above anatase, and hcp Co above bcc.", "r²SCAN puts Eu's filled 4f levels too high, which narrows the gap of a compound of divalent Eu or closes it, and its volume can be 5% too small. It also binds trivalent Eu too weakly, by about 0.6 eV for each Eu atom beyond its usual error, in our test against measurement.", "Beside the open 4f shell of trivalent Ce, Eu or Yb, the gap in r²SCAN usually opens at the 4f levels, and was 4 to 8 times too narrow in our tests on five oxides.", "With spin–orbit coupling a gap in r²SCAN is usually too narrow, so it needn't be nearer the real one than the gap without.", "r²SCAN can choose the wrong magnetic order, or give one to a crystal that really has none."], "caution": "Some of these results are doubtful; see the notes after them.", "values": {"largest_longitudinal_e_C_per_m2": 0.33, "largest_longitudinal_d_pC_per_N": null, "largest_shear_d_pC_per_N": null, "size_of_hydrostatic_d_pC_per_N": null, "largest_longitudinal_g_mV_m_per_N": null, "largest_thickness_coupling_k2_percent": null, "largest_shear_thickness_coupling_k2_percent": null, "largest_clamped_film_e31f_C_per_m2": null, "largest_harvesting_figure_GPa": null, "e_C_per_m2": {"e14": -0.03, "e16": 0.15, "e21": 0.3, "e22": 0.3, "e23": 0.1, "e25": -0.01, "e34": 0.02, "e36": 0.06}, "d_pC_per_N": null, "elastic_constants_GPa": {"C11": 64.1, "C12": 31.2, "C13": 24.6, "C22": 49.2, "C23": 15.3, "C33": 129, "C44": 26.1, "C55": 24.4, "C66": 75.2, "C15": 12.3, "C25": 16.3, "C35": -5.2, "C46": 2.9}}, "structure": {"cell": {"a": 6.092, "b": 5.708, "c": 8.239, "beta": 102.32}, "sites": [["Eu", "2a", 0.1575, 0, 0.1887], ["Sn", "2a", 0.3109, -0.0099, 0.7253], ["F", "2a", 0.0567, 0.2078, 0.7111], ["F", "2a", 0.0475, 0.3139, 0.0267], ["F", "2a", 0.1114, 0.7131, 0.7074], ["F", "2a", 0.2634, -0.0009, 0.4822], ["F", "2a", 0.3655, -0.0135, 0.9693], ["F", "2a", 0.4641, 0.7436, 0.2609], ["F", "2a", 0.4403, 0.2684, 0.2692]], "relaxed_in": "r²SCAN", "starting_structure": "a measured one from the Crystallography Open Database"}, "ground_state": {"method": "r²SCAN", "program": "dft", "energy_above_hull_meV_per_atom": 8, "magnetic_order": "ferromagnetic", "kind_of_order_is_decided_in_this_method": false}, "notes_on_the_results": {"notes": ["Perturbation theory here doesn't take r²SCAN with spin, so the electronic permittivity, on which k² and g rest in part, is HSE06's. In our tests HSE06's electronic permittivity was 5% below the measured one in MnO, but 20 and 51% above it in two compounds of Eu.", "Strain coefficients, for a free crystal, as calculated but too unsure to count: d₁₄ = −1.5, d₁₆ = 2.1, d₂₁ = 3.1, d₂₂ = 6.5, d₂₃ = −0.9, d₂₅ = −6.5, d₃₄ = 0.7 and d₃₆ = 0.8 pC/N.", "The longitudinal e is largest in size along (x, y, z) = (0.58, 0.81, 0.00), at +0.33 C/m². Of that, −0.02 comes from the electrons with the atoms held, and +0.35 from the atoms' shifts.", "The coupling k² of a plate's longitudinal thickness vibration is too unsure to count as a result, since a strain or a vibration is so soft that a small error in its stiffness would change it by more than a quarter. A shear thickness vibration's k² is too unsure to count as a result, since a small error in the forces would change it by more than a quarter.", "A clamped film's transverse coefficient e₃₁,f is too unsure to count as a result, since a small error in the forces would change it by more than a quarter.", "The strain coefficients d are too unsure to count one by one, since together they would change by more than a quarter with C₁₁, C₂₂, … C₆₆ each 1 GPa stiffer and the vibrations stiffer by their likely error. Most of that change comes from the vibrations, the lowest of which is at 37 cm⁻¹. So stiffened, the largest longitudinal d would be 3.3 pC/N, a plate's largest voltage coefficient g would be 55.1 mV m/N and the largest shear coefficient would be 3.2 pC/N. The hydrostatic coefficient is too unsure to count as a result, since a small error in the forces would change it by more than a quarter. The least principal strain coefficient for a field along the polar axis is too unsure to count as a result, since a small error in the forces would change it by more than a quarter.", "Those oversensitive figures came out as follows: the longitudinal k² 3.0%, the shear k² 1.7%, e₃₁,f 0.24 C/m², e₃₁,f²/ε 1.0 GPa, the largest longitudinal d 6.5 pC/N, a plate's largest g 104.8 mV m/N, the largest shear coefficient 7.6 pC/N, the hydrostatic coefficient 8.8 pC/N and the least principal strain coefficient −2.7 pC/N.", "A comparison in PBEsol, with a U of 8.8 eV on Eu, on the crystal relaxed again, gave no result. A small error in the forces would change the coefficients e by more than a quarter, mostly through the vibration at 27 cm⁻¹. That vibration's kinetic energy is 98% F. That relaxation, and any run in PBEsol with phonons or Berry phases, count in this record's times, but not in its values.", "The remaining notes are on the crystal's structure and ground state.", "The crystal lies 8 meV per atom above another structure of this formula, one from the Materials Project in space group P2_1/c.", "Its Eu has a moment of about 6 μB, which marks it as trivalent, or nearly so. The real trivalent ion has no moment in its ground state, since its orbital moment, which is left out here, cancels its spin. r²SCAN also puts its one empty majority-spin 4f level at or just above the Fermi level, which closes any real gap or makes it far too narrow.", "The magnetic order is undecided, since the lowest states are too close to rank with confidence."]}, "run_times": {"this_property": ["r²SCAN finite-difference Γ-point phonons with their ground state (18 atoms, 80 k-points, spin-polarised): 43 min on 16 vCPUs (Intel Xeon).", "r²SCAN single point with Berry-phase polarisation, 64 runs (18 atoms, spin-polarised): from 37 s (210 k-points) to 3.2 min (384 k-points) on 16 vCPUs, summing to 1.8 h.", "HSE06 single point (18 atoms, 36 k-points, spin-polarised): 61 s on 16 vCPUs (AMD EPYC).", "HSE06 DFPT permittivity and Born charges with their ground state (18 atoms, 36 k-points, spin-polarised): 71 min on 32 vCPUs (Intel Xeon).", "PBEsol+U single point, 4 runs (18 atoms, spin-polarised): from 15 s (18 k-points, light settings) to 75 s (36 k-points) on 4 vCPUs (Intel Xeon), summing to 2.6 min.", "PBEsol+U single point (18 atoms, 150 k-points, spin-polarised): 24 s on 16 vCPUs (AMD EPYC).", "PBEsol+U search for the lowest filling of the orbitals, 2 runs (18 atoms, 12 k-points, spin-polarised, light settings): 1.7 to 2.5 min each on 4 vCPUs (Intel Xeon).", "PBEsol+U relaxation (18 atoms, 36 k-points, spin-polarised, 7 steps): 48 s on 16 vCPUs (Intel Xeon).", "PBEsol+U single point with band energies, 2 runs (18 atoms, 150 k-points, spin-polarised): 28 s (bands at 5 k-points) and 79 s (bands at 99 k-points) on 16 vCPUs (Intel Xeon).", "PBEsol+U DFPT Γ-point phonons, permittivity and Born charges with their ground state (18 atoms, 36 k-points, spin-polarised): 57 min on 16 vCPUs (Intel Xeon).", "PBEsol+U single point with Berry-phase polarisation, 5 runs (18 atoms, 60 k-points, spin-polarised): 79 s to 2.0 min each on 4 vCPUs (Intel Xeon), summing to 7.8 min.", "PBEsol+U single point with Berry-phase polarisation, 4 runs (18 atoms, 60 k-points, spin-polarised): 24 to 90 s each on 16 vCPUs, summing to 3.3 min.", "Together these used 97 vCPU-hours."]}}